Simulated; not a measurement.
{"formula": "MoPd5Au4", "space_group": "P4/mmm", "property": "relaxed structure and formation energy", "method": {"name": "r²SCAN", "program": "dft", "known_error": "On alloys and other crystals with few anions or none in our tests, it missed measured formation enthalpies by 0.05 eV per atom and volumes by 1.5% on average. Its competing phases and elements may have used any of our builds. Put on one zero, their energies agreed within 0.13 meV per atom in nine of ten, but about one magnetic run in fifty ended in another state."}, "notes": ["A learned potential took the relaxation's first steps, and DFT finished it. No distortion of lower symmetry was looked for, except any that an order of spins or orbitals brings, so the crystal may be unstable against one.", "The values with spin–orbit coupling rest on a further run, with no atom moved. All the others leave it out.", "The hull is built from a list of measured and predicted phases of these elements, in the same method. Most of those were relaxed by a learned potential and then loosely by DFT, which in a few left the potential's cell as it was.", "In our tests the cohesive energies of 22 transition metals missed by 0.4 eV per atom on average, and a compound carries its elements' errors in proportion.", "The states at the Fermi level are averaged over about 0.1 eV.", "A label such as Pd1 counts that element's sites, in the structure's order.", "The formation energy is relative to bcc Mo, fcc Pd (ferromagnetic in r²SCAN, unlike the real metal; the moments lower that metal by about 10 meV per Pd atom) and fcc Au.", "Our list of phases has no other structure of this formula, so none was compared."], "structure": {"cell": {"a": 2.81, "c": 20.149}, "sites": [["Mo", "1a", 0, 0, 0], ["Pd", "1d", 0.5, 0.5, 0.5], ["Pd", "2h", 0.5, 0.5, 0.0929], ["Pd", "2h", 0.5, 0.5, 0.2981], ["Au", "2g", 0, 0, 0.1975], ["Au", "2g", 0, 0, 0.3991]], "relaxed_in": "r²SCAN", "before_relaxation": {"source": "a calculated one from the Alexandria database", "space_group": "P4/mmm", "cell": {"a": 2.835, "c": 20.364}, "sites": [["Mo", "1a", 0, 0, 0], ["Pd", "1d", 0.5, 0.5, 0.5], ["Pd", "2h", 0.5, 0.5, 0.0919], ["Pd", "2h", 0.5, 0.5, 0.2973], ["Au", "2g", 0, 0, 0.1966], ["Au", "2g", 0, 0, 0.3988]]}}, "values": {"formation_energy_eV_per_atom": -0.09, "energy_above_hull_meV_per_atom": 11, "cohesive_energy_eV_per_atom": 4.07, "band_gap_eV": 0.0, "states_at_fermi_level_per_eV_per_atom": 0.53, "unenhanced_sommerfeld_coefficient_mJ_per_K2_per_mol_of_atoms": 1.24, "density_g_per_cm3": 14.78, "volume_Å3_per_atom": 15.91, "magnetic_order": "none", "formation_energy_with_spin_orbit_eV_per_atom": -0.097, "band_gap_with_spin_orbit_eV": 0.0, "states_at_fermi_level_with_spin_orbit_per_eV_per_atom": 0.54, "dimensions_of_bonding": 3, "is_polar": false, "nearest_neighbours_Å": {"Mo–Pd": 2.73, "Au–Au": 2.81, "Pd–Pd": 2.81}, "neighbours": {"Mo": "8 Pd at 2.73 Å and 4 Mo at 2.81 Å [cuboctahedron]", "Pd1": "4 Pd at 2.81 Å and 8 Au at 2.84 Å [cuboctahedron]", "Pd2": "4 Mo at 2.73 Å, 4 Pd at 2.81 Å and 4 Au at 2.90 Å [cuboctahedron]", "Pd3": "4 Pd at 2.81 Å and 8 Au (4 at 2.84 and 4 at 2.85 Å) [cuboctahedron]", "Au1": "4 Au at 2.81 Å and 8 Pd (4 at 2.84 and 4 at 2.90 Å) [cuboctahedron]", "Au2": "4 Au at 2.81 Å and 8 Pd (4 at 2.84 and 4 at 2.85 Å) [cuboctahedron]"}, "shortest_distances_of_other_pairs_Å": {"Mo–Au": 3.98}, "lowest_mixture_of_other_formulas": [{"formula": "PdAu", "space_group": "I4_1/amd", "share_of_atoms": 0.8, "formation_energy_eV_per_atom": -0.111, "structure_is_from": "our own calculations"}, {"formula": "MoPd2", "space_group": "Immm", "share_of_atoms": 0.15, "formation_energy_eV_per_atom": -0.079, "structure_is_from": "the Materials Project"}, {"formula": "Mo", "share_of_atoms": 0.05}], "energy_above_that_mixture_meV_per_atom": 11}, "notes_on_the_results": {"notes": ["No lower state came from starting with parallel or opposed spins. The first, coarse run had moments, which died in the relaxation."]}, "run_times": {"relaxation_and_ground_state": ["The learned potential PET-MAD, first guess at the structure, which DFT may not use (10 atoms): 9 s on 4 vCPUs (AMD EPYC).", "r²SCAN single point, 9 runs: from 8 s (10 atoms, 242 k-points, light settings) to 34 s (20 atoms, 98 k-points, spin-polarised, light settings) on 4 vCPUs (AMD EPYC), summing to 2.5 min.", "r²SCAN single point, 3 runs (20 atoms, spin-polarised, light settings): from 17 s (121 k-points) to 20 s (162 k-points) on 16 vCPUs (AMD EPYC), summing to 56 s.", "r²SCAN relaxation, 2 runs (10 atoms, 242 k-points, spin-polarised, 5 steps): 16 to 17 s each on 16 vCPUs (AMD EPYC).", "r²SCAN single point with band energies (10 atoms, 288 k-points, bands at 155 k-points): 14 s on 16 vCPUs (AMD EPYC).", "r²SCAN single point with density of states (10 atoms, 100 k-points, 800-point k-mesh for the density of states): 25 s on 4 vCPUs (AMD EPYC).", "r²SCAN+SOC single point with density of states (10 atoms, 100 k-points, 800-point k-mesh for the density of states): 25 s on 16 vCPUs (AMD EPYC).", "Together these used 46 vCPU-minutes."]}}